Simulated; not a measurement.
{"formula": "La2Ni2Zn", "space_group": "C2/c", "property": "plasma frequency and Fermi velocity", "method": {"name": "r²SCAN", "program": "The DFT code and BoltzTraP2 26.3.1", "known_error": "In our tests on 28 metals, its plasma frequencies missed the measured ones by 13% in the median and were mostly too high, most of all in the magnets Fe and FeSn, at 1.7 and 2.6 times the measured."}, "notes": ["BoltzTraP2 interpolated the bands from 2114 irreducible k-points. The sums over the Fermi surface are at 300 K, without spin–orbit coupling. The plasma frequency is Drude's, unscreened. All electrons are taken to have one mean free path λ, which isn't calculated. Correlations that make electrons heavier are left out."], "structure": {"cell": {"a": 9.543, "b": 5.566, "c": 7.952, "beta": 105.48}, "sites": [["La", "8f", 0.1467, 0.1597, 0.1473], ["Ni", "8f", 0.1348, 0.3605, 0.5076], ["Zn", "4e", 0, 0.6433, 0.25]], "relaxed_in": "r²SCAN", "starting_structure": "a calculated one from the Alexandria database"}, "values": {"plasma_frequency_eV": 2.66, "rms_fermi_velocity_1e5_m_per_s": 2.91, "resistivity_times_mean_free_path_1e-16_ohm_m2": 21.6, "lowest_plasma_frequency_eV": 2.28, "highest_plasma_frequency_eV": 3.02, "resistivity_times_mean_free_path_along_best_axis_1e-16_ohm_m2": 16.8, "resistivity_times_mean_free_path_along_worst_axis_1e-16_ohm_m2": 28.8}, "ground_state": {"method": "r²SCAN", "program": "dft", "energy_above_hull_meV_per_atom": 0, "magnetic_order": "none"}, "notes_on_the_results": {"notes": ["The plasma frequency is 3.02 eV at 8° from c, 2.62 at 8° from the normal to the bc plane and 2.28 along b, with a root mean square of 2.66. On their own k-mesh, these sums have 0.65 states per eV and atom at the Fermi level.", "The resistivity times λ is 16.8 × 10⁻¹⁶ Ω m² at 7° from the normal to the ab plane, 22.4 at 7° from a and 28.8 along b, with a harmonic mean of 21.6."]}, "run_times": {"this_property": ["r²SCAN single point with band energies, 8 runs (10 atoms, 240 k-points): from 16 s (bands at 115 k-points) to 42 s (bands at 1,057 k-points) on 16 vCPUs (AMD EPYC), summing to 3.9 min.", "BoltzTraP2, band interpolation and Boltzmann transport, 4 runs (10 atoms): from 4 s (6 bands, 115 irreducible k-points) to 25 s (7 bands, 2,114 irreducible k-points) on 4 vCPUs (AMD EPYC), summing to 40 s.", "Together these used 65 vCPU-minutes."]}}